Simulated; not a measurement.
{"material": "amorphous La₀.₉Si₀.₁O₁.₁₃N₀.₂₈ on GaN", "family": "amorphous insulators on GaN and silicon carbide", "design": {"channel": "GaN", "host": "La", "guest": "Si", "share": 0.1, "nitrogen": 0.2}, "what": "one periodic stack of amorphous La₀.₉Si₀.₁O₁.₁₃N₀.₂₈ and GaN(0001), with two interfaces", "formula": "Ga120La37H18N133O53Si4", "method": "Quenched from the melt with the learned potential PET-MAD, and partly relaxed in r²SCAN with the channel's inner planes held. The barriers use this stack's line-up, HSE06 edges for the channel, and dielectric-dependent PBE0 edges for the vibrating glass. The channel is two mirrored halves, whose backs are capped with hydrogen and face each other across a gap.", "check_against_measurements": {"summary": "Barriers for holes were compared with 18 photoemission values from three groups, mostly of simple oxides on GaN. A change of insulator within one group's values was 0.63 eV off, against 1.03 eV for predicting no change, but among the metal oxides alone it was hardly better than predicting no change. Barriers for electrons failed the same check (1.6 eV off, no better than no change), and oxynitrides, the interface's own dipole and the other properties are unchecked.", "properties": {"barrier for holes": {"bar": "missed, with an error in a change of 0.63 eV, where 0.5 was allowed and predicting no change gives 1.03", "least_change_taken_as_resolved": "0.65 eV"}}, "failed": {"barrier for electrons": "an error in a change of 1.63 eV, against a bar of 0.50 and 1.60 for predicting no change"}}, "known_limit": "Against 12 measured cases on GaN and SiC, ten of this method's conduction edges were within about 0.8 eV, as often high as low. MgO's was about 3 eV too low, and that of an oxide of Al and Ti 1.5 eV too high. So a change in the barrier for electrons between insulators was no better than predicting none.", "caveats": ["By our own rule, a cell is partly crystallised if its cations' strongest Bragg peak is over half a perfect crystal's. Glassy ones have 0.15 to 0.4 of it, and some lie between.", "The hybrid's gaps of these glasses can miss those of real films by about 2 eV either way. Silica's is 9.9 eV against a measured 8.9 (Afanas'ev and Stesmans, 2000), and MgO's barriers on GaN are 2.3 eV for holes and 0.1 for electrons, against a measured 1.2 and 2.8 (Supardan and colleagues, 2019)."], "against_photoemission": "This very pair wasn't compared. In the check's La₂O₃ on GaN, the barrier for holes is 0.97 eV below one group's measured value. Nitrogen moves the valence edge, and this design may miss by another amount.", "quench_ps": 13.8, "partly_crystallised": false, "strongest_bragg_peak_of_the_cations": 0.379, "barriers_ev": {"electrons": 1.055, "holes": -0.508}, "r2scan_gap_at_one_k_point_ev": 1.42, "largest_force_left_ev_angstrom": 0.253, "structure_from_learned_potential": {"lattice_angstrom": [[9.567, 5.524, 0.0], [-9.567, 5.524, 0.0], [0.0, 0.0, 48.942]], "sites_fractional": [["Ga", 0.0036, 0.5086, 0.5731], ["Ga", 0.1907, 0.8452, 0.575], ["Ga", 0.0126, 0.9946, 0.5748], ["Ga", 0.154, 0.3315, 0.576], ["Ga", 0.3358, 0.6642, 0.5758], ["Ga", 0.3342, 0.1716, 0.5633], ["Ga", 0.4896, 0.4906, 0.5748], ["Ga", 0.6659, 0.8306, 0.566], ["Ga", 0.4792, 0.9965, 0.5742], ["Ga", 0.6684, 0.3292, 0.575], ["Ga", 0.8335, 0.6646, 0.5732], ["Ga", 0.819, 0.1466, 0.5751], ["N", 0.1756, 0.6712, 0.5606], ["N", 0.3313, 0.0065, 0.5552], ["N", 0.1643, 0.1705, 0.5604], ["N", 0.326, 0.4944, 0.5611], ["N", 0.4997, 0.8355, 0.5609], ["N", 0.5059, 0.3357, 0.5595], ["N", 0.66, 0.6595, 0.5607], ["N", 0.841, 0.9932, 0.5606], ["N", 0.6569, 0.1561, 0.5615], ["N", 0.831, 0.4976, 0.5601], ["N", 0.0091, 0.8285, 0.5613], ["N", 0.9856, 0.3266, 0.5617], ["Ga", 0.168, 0.6675, 0.5207], ["Ga", 0.3329, 0.9986, 0.5171], ["Ga", 0.1638, 0.1676, 0.5195], ["Ga", 0.3318, 0.4993, 0.5211], ["Ga", 0.4975, 0.8333, 0.5199], ["Ga", 0.5039, 0.3362, 0.5192], ["Ga", 0.6659, 0.6638, 0.5197], ["Ga", 0.8362, 0.0015, 0.5197], ["Ga", 0.6653, 0.1654, 0.5211], ["Ga", 0.8333, 0.4993, 0.5204], ["Ga", 0.0022, 0.8327, 0.521], ["Ga", 0.9979, 0.3328, 0.5212], ["N", 0.0, 0.5, 0.5071], ["N", 0.1667, 0.8333, 0.5071], ["N", 0.0, 0.0, 0.5071], ["N", 0.1667, 0.3333, 0.5071], ["N", 0.3333, 0.6667, 0.5071], ["N", 0.3333, 0.1667, 0.5071], ["N", 0.5, 0.5, 0.5071], ["N", 0.6667, 0.8333, 0.5071], ["N", 0.5, 0.0, 0.5071], ["N", 0.6667, 0.3333, 0.5071], ["N", 0.8333, 0.6667, 0.5071], ["N", 0.8333, 0.1667, 0.5071], ["Ga", 0.0, 0.5, 0.4671], ["Ga", 0.1667, 0.8333, 0.4671], ["Ga", 0.0, 0.0, 0.4671], ["Ga", 0.1667, 0.3333, 0.4671], ["Ga", 0.3333, 0.6667, 0.4671], ["Ga", 0.3333, 0.1667, 0.4671], ["Ga", 0.5, 0.5, 0.4671], ["Ga", 0.6667, 0.8333, 0.4671], ["Ga", 0.5, 0.0, 0.4671], ["Ga", 0.6667, 0.3333, 0.4671], ["Ga", 0.8333, 0.6667, 0.4671], ["Ga", 0.8333, 0.1667, 0.4671], ["N", 0.1667, 0.6667, 0.4541], ["N", 0.3333, 1.0, 0.4541], ["N", 0.1667, 0.1667, 0.4541], ["N", 0.3333, 0.5, 0.4541], ["N", 0.5, 0.8333, 0.4541], ["N", 0.5, 0.3333, 0.4541], ["N", 0.6667, 0.6667, 0.4541], ["N", 0.8333, 1.0, 0.4541], ["N", 0.6667, 0.1667, 0.4541], ["N", 0.8333, 0.5, 0.4541], ["N", 0.0, 0.8333, 0.4541], ["N", 1.0, 0.3333, 0.4541], ["Ga", 0.1667, 0.6667, 0.4141], ["Ga", 0.3333, 1.0, 0.4141], ["Ga", 0.1667, 0.1667, 0.4141], ["Ga", 0.3333, 0.5, 0.4141], ["Ga", 0.5, 0.8333, 0.4141], ["Ga", 0.5, 0.3333, 0.4141], ["Ga", 0.6667, 0.6667, 0.4141], ["Ga", 0.8333, 1.0, 0.4141], ["Ga", 0.6667, 0.1667, 0.4141], ["Ga", 0.8333, 0.5, 0.4141], ["Ga", 0.0, 0.8333, 0.4141], ["Ga", 1.0, 0.3333, 0.4141], ["N", 0.0, 0.5, 0.401], ["N", 0.1667, 0.8333, 0.401], ["N", 0.0, 0.0, 0.401], ["N", 0.1667, 0.3333, 0.401], ["N", 0.3333, 0.6667, 0.401], ["N", 0.3333, 0.1667, 0.401], ["N", 0.5, 0.5, 0.401], ["N", 0.6667, 0.8333, 0.401], ["N", 0.5, 0.0, 0.401], ["N", 0.6667, 0.3333, 0.401], ["N", 0.8333, 0.6667, 0.401], ["N", 0.8333, 0.1667, 0.401], ["Ga", 0.0, 0.5, 0.361], ["Ga", 0.1667, 0.8333, 0.361], ["Ga", 0.0, 0.0, 0.361], ["Ga", 0.1667, 0.3333, 0.361], ["Ga", 0.3333, 0.6667, 0.361], ["Ga", 0.3333, 0.1667, 0.361], ["Ga", 0.5, 0.5, 0.361], ["Ga", 0.6667, 0.8333, 0.361], ["Ga", 0.5, 0.0, 0.361], ["Ga", 0.6667, 0.3333, 0.361], ["Ga", 0.8333, 0.6667, 0.361], ["Ga", 0.8333, 0.1667, 0.361], ["N", 0.1667, 0.6667, 0.3479], ["N", 0.3333, 1.0, 0.3479], ["N", 0.1667, 0.1667, 0.3479], ["N", 0.3333, 0.5, 0.3479], ["N", 0.5, 0.8333, 0.3479], ["N", 0.5, 0.3333, 0.3479], ["N", 0.6667, 0.6667, 0.3479], ["N", 0.8333, 1.0, 0.3479], ["N", 0.6667, 0.1667, 0.3479], ["N", 0.8333, 0.5, 0.3479], ["N", 0.0, 0.8333, 0.3479], ["N", 1.0, 0.3333, 0.3479], ["H", 0.3333, 1.0, 0.3271], ["H", 0.1667, 0.1667, 0.3271], ["H", 0.3333, 0.5, 0.3271], ["H", 0.5, 0.8333, 0.3271], ["H", 0.6667, 0.6667, 0.3271], ["H", 0.6667, 0.1667, 0.3271], ["H", 0.8333, 0.5, 0.3271], ["H", 0.0, 0.8333, 0.3271], ["H", 1.0, 0.3333, 0.3271], ["Ga", 0.0044, 0.499, 0.9988], ["Ga", 0.1664, 0.8329, 0.9977], ["Ga", 0.9926, 0.9909, 0.9998], ["Ga", 0.1857, 0.3372, 0.9959], ["Ga", 0.3395, 0.6688, 0.9986], ["Ga", 0.3325, 0.1631, 0.0095], ["Ga", 0.5209, 0.5008, 0.0014], ["Ga", 0.6698, 0.8346, 0.0023], ["Ga", 0.508, 0.0129, 0.9974], ["Ga", 0.6714, 0.3562, 0.0012], ["Ga", 0.8149, 0.6486, 0.0005], ["Ga", 0.8446, 0.1768, 0.9998], ["N", 0.1713, 0.6683, 0.0113], ["N", 0.3344, 0.996, 0.0129], ["N", 0.1635, 0.1618, 0.0126], ["N", 0.3473, 0.5036, 0.0115], ["N", 0.503, 0.8423, 0.0117], ["N", 0.4968, 0.328, 0.0161], ["N", 0.6688, 0.6723, 0.0166], ["N", 0.8356, 0.006, 0.0133], ["N", 0.6741, 0.1805, 0.0111], ["N", 0.8458, 0.5025, 0.0152], ["N", 0.9936, 0.8231, 0.0113], ["N", 0.0169, 0.3385, 0.0117], ["Ga", 0.1668, 0.6663, 0.052], ["Ga", 0.3335, 0.9963, 0.0537], ["Ga", 0.1635, 0.1668, 0.0536], ["Ga", 0.335, 0.5005, 0.0521], ["Ga", 0.5, 0.8342, 0.0523], ["Ga", 0.5015, 0.3347, 0.0555], ["Ga", 0.6673, 0.6676, 0.0549], ["Ga", 0.8335, 0.0009, 0.0532], ["Ga", 0.6678, 0.1686, 0.0522], ["Ga", 0.8359, 0.5008, 0.054], ["Ga", 0.9988, 0.831, 0.0521], ["Ga", 0.0027, 0.3348, 0.0521], ["N", 0.0, 0.5, 0.0661], ["N", 0.1667, 0.8333, 0.0661], ["N", 0.0, 0.0, 0.0661], ["N", 0.1667, 0.3333, 0.0661], ["N", 0.3333, 0.6667, 0.0661], ["N", 0.3333, 0.1667, 0.0661], ["N", 0.5, 0.5, 0.0661], ["N", 0.6667, 0.8333, 0.0661], ["N", 0.5, 0.0, 0.0661], ["N", 0.6667, 0.3333, 0.0661], ["N", 0.8333, 0.6667, 0.0661], ["N", 0.8333, 0.1667, 0.0661], ["Ga", 0.0, 0.5, 0.1061], ["Ga", 0.1667, 0.8333, 0.1061], ["Ga", 0.0, 0.0, 0.1061], ["Ga", 0.1667, 0.3333, 0.1061], ["Ga", 0.3333, 0.6667, 0.1061], ["Ga", 0.3333, 0.1667, 0.1061], ["Ga", 0.5, 0.5, 0.1061], ["Ga", 0.6667, 0.8333, 0.1061], ["Ga", 0.5, 0.0, 0.1061], ["Ga", 0.6667, 0.3333, 0.1061], ["Ga", 0.8333, 0.6667, 0.1061], ["Ga", 0.8333, 0.1667, 0.1061], ["N", 0.1667, 0.6667, 0.1192], ["N", 0.3333, 1.0, 0.1192], ["N", 0.1667, 0.1667, 0.1192], ["N", 0.3333, 0.5, 0.1192], ["N", 0.5, 0.8333, 0.1192], ["N", 0.5, 0.3333, 0.1192], ["N", 0.6667, 0.6667, 0.1192], ["N", 0.8333, 1.0, 0.1192], ["N", 0.6667, 0.1667, 0.1192], ["N", 0.8333, 0.5, 0.1192], ["N", 0.0, 0.8333, 0.1192], ["N", 1.0, 0.3333, 0.1192], ["Ga", 0.1667, 0.6667, 0.1592], ["Ga", 0.3333, 1.0, 0.1592], ["Ga", 0.1667, 0.1667, 0.1592], ["Ga", 0.3333, 0.5, 0.1592], ["Ga", 0.5, 0.8333, 0.1592], ["Ga", 0.5, 0.3333, 0.1592], ["Ga", 0.6667, 0.6667, 0.1592], ["Ga", 0.8333, 1.0, 0.1592], ["Ga", 0.6667, 0.1667, 0.1592], ["Ga", 0.8333, 0.5, 0.1592], ["Ga", 0.0, 0.8333, 0.1592], ["Ga", 1.0, 0.3333, 0.1592], ["N", 0.0, 0.5, 0.1723], ["N", 0.1667, 0.8333, 0.1723], ["N", 0.0, 0.0, 0.1723], ["N", 0.1667, 0.3333, 0.1723], ["N", 0.3333, 0.6667, 0.1723], ["N", 0.3333, 0.1667, 0.1723], ["N", 0.5, 0.5, 0.1723], ["N", 0.6667, 0.8333, 0.1723], ["N", 0.5, 0.0, 0.1723], ["N", 0.6667, 0.3333, 0.1723], ["N", 0.8333, 0.6667, 0.1723], ["N", 0.8333, 0.1667, 0.1723], ["Ga", 0.0, 0.5, 0.2123], ["Ga", 0.1667, 0.8333, 0.2123], ["Ga", 0.0, 0.0, 0.2123], ["Ga", 0.1667, 0.3333, 0.2123], ["Ga", 0.3333, 0.6667, 0.2123], ["Ga", 0.3333, 0.1667, 0.2123], ["Ga", 0.5, 0.5, 0.2123], ["Ga", 0.6667, 0.8333, 0.2123], ["Ga", 0.5, 0.0, 0.2123], ["Ga", 0.6667, 0.3333, 0.2123], ["Ga", 0.8333, 0.6667, 0.2123], ["Ga", 0.8333, 0.1667, 0.2123], ["N", 0.1667, 0.6667, 0.2253], ["N", 0.3333, 1.0, 0.2253], ["N", 0.1667, 0.1667, 0.2253], ["N", 0.3333, 0.5, 0.2253], ["N", 0.5, 0.8333, 0.2253], ["N", 0.5, 0.3333, 0.2253], ["N", 0.6667, 0.6667, 0.2253], ["N", 0.8333, 1.0, 0.2253], ["N", 0.6667, 0.1667, 0.2253], ["N", 0.8333, 0.5, 0.2253], ["N", 0.0, 0.8333, 0.2253], ["N", 1.0, 0.3333, 0.2253], ["H", 0.3333, 1.0, 0.2462], ["H", 0.1667, 0.1667, 0.2462], ["H", 0.3333, 0.5, 0.2462], ["H", 0.5, 0.8333, 0.2462], ["H", 0.6667, 0.6667, 0.2462], ["H", 0.6667, 0.1667, 0.2462], ["H", 0.8333, 0.5, 0.2462], ["H", 0.0, 0.8333, 0.2462], ["H", 1.0, 0.3333, 0.2462], ["Si", 0.2946, 0.6197, 0.6963], ["O", 0.0419, 0.1426, 0.9158], ["O", 0.9862, 0.7722, 0.7055], ["La", 0.9975, 0.7045, 0.6386], ["O", 0.5635, 0.2735, 0.7185], ["O", 0.7805, 0.0847, 0.6115], ["O", 0.4528, 0.0425, 0.6666], ["O", 0.1542, 0.6827, 0.9088], ["O", 0.41, 0.7096, 0.6722], ["O", 0.9969, 0.5956, 0.7586], ["La", 0.8257, 0.1734, 0.759], ["La", 0.47, 0.8803, 0.6367], ["O", 0.6181, 0.0484, 0.7328], ["N", 0.7209, 0.6937, 0.7187], ["La", 0.1333, 0.7296, 0.8618], ["O", 0.2982, 0.1602, 0.8923], ["La", 0.9228, 0.7712, 0.7538], ["La", 0.6534, 0.4915, 0.6399], ["O", 0.0653, 0.9959, 0.611], ["O", 0.7954, 0.9381, 0.7636], ["O", 0.2382, 0.0505, 0.74], ["O", 0.4591, 0.439, 0.6109], ["La", 0.8935, 0.5211, 0.803], ["O", 0.6871, 0.8072, 0.9659], ["La", 0.0436, 0.2304, 0.6986], ["La", 0.2888, 0.1021, 0.6368], ["N", 0.8395, 0.462, 0.665], ["O", 0.8119, 0.468, 0.909], ["O", 0.4439, 0.3468, 0.7617], ["La", 0.8057, 0.9919, 0.9358], ["N", 0.2328, 0.7107, 0.7143], ["O", 0.4057, 0.895, 0.8564], ["La", 0.4826, 0.1534, 0.7584], ["O", 0.5532, 0.5285, 0.9015], ["O", 0.3064, 0.0955, 0.8033], ["La", 0.2495, 0.9245, 0.702], ["O", 0.8725, 0.2964, 0.7193], ["N", 0.0799, 0.1225, 0.8214], ["La", 0.217, 0.57, 0.7577], ["O", 0.0775, 0.2915, 0.7506], ["La", 0.4186, 0.7767, 0.815], ["O", 0.2952, 0.45, 0.793], ["La", 0.4055, 0.1209, 0.8505], ["O", 0.9923, 0.985, 0.9624], ["La", 0.8045, 0.8828, 0.8103], ["La", 0.9769, 0.5319, 0.7055], ["La", 0.3505, 0.3845, 0.8826], ["O", 0.5684, 0.7005, 0.8238], ["O", 0.8919, 0.2944, 0.8228], ["La", 0.1287, 0.3654, 0.8272], ["O", 0.9636, 0.8035, 0.8971], ["O", 0.8187, 0.6707, 0.61], ["La", 0.9783, 0.6738, 0.9351], ["O", 0.1289, 0.3884, 0.8752], ["O", 0.6854, 0.0214, 0.815], ["La", 0.9196, 0.0121, 0.6438], ["O", 0.6771, 0.3237, 0.6125], ["O", 0.8956, 0.9578, 0.6967], ["N", 0.3386, 0.9284, 0.6056], ["O", 0.4624, 0.4171, 0.6694], ["La", 0.0729, 0.366, 0.9333], ["La", 0.71, 0.2705, 0.9403], ["La", 0.7605, 0.6441, 0.8754], ["O", 0.1158, 0.3232, 0.6127], ["Si", 0.7193, 0.1847, 0.8181], ["O", 0.4312, 0.7598, 0.7692], ["O", 0.8229, 0.752, 0.6625], ["Si", 0.8491, 0.7908, 0.6951], ["O", 0.1795, 0.8549, 0.9598], ["La", 0.5214, 0.4884, 0.8022], ["O", 0.6551, 0.1905, 0.8483], ["La", 0.5956, 0.8227, 0.7334], ["O", 0.855, 0.1895, 0.9616], ["La", 0.5236, 0.6247, 0.9417], ["N", 0.1605, 0.9428, 0.8466], ["O", 0.1442, 0.1709, 0.6608], ["La", 0.8676, 0.3613, 0.8741], ["N", 0.565, 0.8241, 0.9143], ["La", 0.2034, 0.2015, 0.7695], ["O", 0.0349, 0.894, 0.7939], ["O", 0.8606, 0.1682, 0.6673], ["La", 0.8901, 0.3296, 0.6312], ["La", 0.6726, 0.1962, 0.6903], ["O", 0.444, 0.3632, 0.8439], ["O", 0.9752, 0.4828, 0.9607], ["La", 0.5218, 0.4596, 0.7143], ["La", 0.0374, 0.0269, 0.8736], ["O", 0.1641, 0.9057, 0.6588], ["O", 0.5131, 0.05, 0.96], ["N", 0.7633, 0.1664, 0.9054], ["N", 0.1561, 0.4676, 0.684], ["Si", 0.1431, 0.0077, 0.8163], ["O", 0.0181, 0.5476, 0.6101], ["N", 0.6824, 0.2513, 0.7902], ["O", 0.3476, 0.6677, 0.9606], ["N", 0.2274, 0.3312, 0.9577], ["La", 0.3701, 0.8415, 0.9324], ["La", 0.1971, 0.1134, 0.9417], ["O", 0.3755, 0.6705, 0.6126], ["O", 0.3827, 0.5824, 0.7208], ["O", 0.1689, 0.6117, 0.8181], ["O", 0.765, 0.6392, 0.7897], ["La", 0.3001, 0.4654, 0.6417], ["La", 0.6352, 0.9584, 0.8741], ["N", 0.8889, 0.568, 0.8496], ["O", 0.8046, 0.8864, 0.8603], ["N", 0.6659, 0.499, 0.9745]]}, "structure_after_r2scan": {"lattice_angstrom": [[9.567, 5.524, 0.0], [-9.567, 5.524, 0.0], [0.0, 0.0, 48.942]], "sites_fractional": [["Ga", 0.0035, 0.512, 0.5744], ["Ga", 0.1891, 0.8505, 0.5744], ["Ga", 0.0055, 0.9939, 0.5757], ["Ga", 0.1577, 0.3313, 0.5765], ["Ga", 0.335, 0.6662, 0.5754], ["Ga", 0.3351, 0.1631, 0.5667], ["Ga", 0.4902, 0.4919, 0.5743], ["Ga", 0.6642, 0.8327, 0.5667], ["Ga", 0.4798, 0.0006, 0.5742], ["Ga", 0.6696, 0.3304, 0.5747], ["Ga", 0.8298, 0.664, 0.5738], ["Ga", 0.8224, 0.1518, 0.5747], ["N", 0.1741, 0.6739, 0.561], ["N", 0.3324, 0.004, 0.5537], ["N", 0.1661, 0.1673, 0.5617], ["N", 0.326, 0.4961, 0.5609], ["N", 0.4981, 0.8375, 0.561], ["N", 0.5033, 0.3328, 0.5601], ["N", 0.6589, 0.6617, 0.5602], ["N", 0.839, 0.9949, 0.5601], ["N", 0.659, 0.1584, 0.5611], ["N", 0.8319, 0.4995, 0.5602], ["N", 0.0056, 0.8297, 0.5617], ["N", 0.9901, 0.3308, 0.5623], ["Ga", 0.1677, 0.6678, 0.5211], ["Ga", 0.3331, 0.9992, 0.5165], ["Ga", 0.1651, 0.1673, 0.5206], ["Ga", 0.3316, 0.4994, 0.5212], ["Ga", 0.4973, 0.8339, 0.5203], ["Ga", 0.5024, 0.3346, 0.52], ["Ga", 0.6658, 0.6643, 0.52], ["Ga", 0.836, 0.0013, 0.5199], ["Ga", 0.6649, 0.1654, 0.5212], ["Ga", 0.8335, 0.4997, 0.5207], ["Ga", 0.0019, 0.8329, 0.5214], ["Ga", 0.9984, 0.3336, 0.5218], ["N", 0.0, 0.5, 0.5071], ["N", 0.1667, 0.8333, 0.5071], ["N", 0.0, 0.0, 0.5071], ["N", 0.1667, 0.3333, 0.5071], ["N", 0.3333, 0.6667, 0.5071], ["N", 0.3333, 0.1667, 0.5071], ["N", 0.5, 0.5, 0.5071], ["N", 0.6667, 0.8333, 0.5071], ["N", 0.5, 0.0, 0.5071], ["N", 0.6667, 0.3333, 0.5071], ["N", 0.8333, 0.6667, 0.5071], ["N", 0.8333, 0.1667, 0.5071], ["Ga", 0.0, 0.5, 0.4671], ["Ga", 0.1667, 0.8333, 0.4671], ["Ga", 0.0, 0.0, 0.4671], ["Ga", 0.1667, 0.3333, 0.4671], ["Ga", 0.3333, 0.6667, 0.4671], ["Ga", 0.3333, 0.1667, 0.4671], ["Ga", 0.5, 0.5, 0.4671], ["Ga", 0.6667, 0.8333, 0.4671], ["Ga", 0.5, 0.0, 0.4671], ["Ga", 0.6667, 0.3333, 0.4671], ["Ga", 0.8333, 0.6667, 0.4671], ["Ga", 0.8333, 0.1667, 0.4671], ["N", 0.1667, 0.6667, 0.4541], ["N", 0.3333, 1.0, 0.4541], ["N", 0.1667, 0.1667, 0.4541], ["N", 0.3333, 0.5, 0.4541], ["N", 0.5, 0.8333, 0.4541], ["N", 0.5, 0.3333, 0.4541], ["N", 0.6667, 0.6667, 0.4541], ["N", 0.8333, 1.0, 0.4541], ["N", 0.6667, 0.1667, 0.4541], ["N", 0.8333, 0.5, 0.4541], ["N", 0.0, 0.8333, 0.4541], ["N", 1.0, 0.3333, 0.4541], ["Ga", 0.1667, 0.6667, 0.4141], ["Ga", 0.3333, 1.0, 0.4141], ["Ga", 0.1667, 0.1667, 0.4141], ["Ga", 0.3333, 0.5, 0.4141], ["Ga", 0.5, 0.8333, 0.4141], ["Ga", 0.5, 0.3333, 0.4141], ["Ga", 0.6667, 0.6667, 0.4141], ["Ga", 0.8333, 1.0, 0.4141], ["Ga", 0.6667, 0.1667, 0.4141], ["Ga", 0.8333, 0.5, 0.4141], ["Ga", 0.0, 0.8333, 0.4141], ["Ga", 1.0, 0.3333, 0.4141], ["N", 0.0, 0.5, 0.401], ["N", 0.1667, 0.8333, 0.401], ["N", 0.0, 0.0, 0.401], ["N", 0.1667, 0.3333, 0.401], ["N", 0.3333, 0.6667, 0.401], ["N", 0.3333, 0.1667, 0.401], ["N", 0.5, 0.5, 0.401], ["N", 0.6667, 0.8333, 0.401], ["N", 0.5, 0.0, 0.401], ["N", 0.6667, 0.3333, 0.401], ["N", 0.8333, 0.6667, 0.401], ["N", 0.8333, 0.1667, 0.401], ["Ga", 0.0, 0.5, 0.361], ["Ga", 0.1667, 0.8333, 0.361], ["Ga", 0.0, 0.0, 0.361], ["Ga", 0.1667, 0.3333, 0.361], ["Ga", 0.3333, 0.6667, 0.361], ["Ga", 0.3333, 0.1667, 0.361], ["Ga", 0.5, 0.5, 0.361], ["Ga", 0.6667, 0.8333, 0.361], ["Ga", 0.5, 0.0, 0.361], ["Ga", 0.6667, 0.3333, 0.361], ["Ga", 0.8333, 0.6667, 0.361], ["Ga", 0.8333, 0.1667, 0.361], ["N", 0.1667, 0.6667, 0.3479], ["N", 0.3333, 1.0, 0.3479], ["N", 0.1667, 0.1667, 0.3479], ["N", 0.3333, 0.5, 0.3479], ["N", 0.5, 0.8333, 0.3479], ["N", 0.5, 0.3333, 0.3479], ["N", 0.6667, 0.6667, 0.3479], ["N", 0.8333, 1.0, 0.3479], ["N", 0.6667, 0.1667, 0.3479], ["N", 0.8333, 0.5, 0.3479], ["N", 0.0, 0.8333, 0.3479], ["N", 1.0, 0.3333, 0.3479], ["H", 0.3333, 1.0, 0.3271], ["H", 0.1667, 0.1667, 0.3271], ["H", 0.3333, 0.5, 0.3271], ["H", 0.5, 0.8333, 0.3271], ["H", 0.6667, 0.6667, 0.3271], ["H", 0.6667, 0.1667, 0.3271], ["H", 0.8333, 0.5, 0.3271], ["H", 0.0, 0.8333, 0.3271], ["H", 1.0, 0.3333, 0.3271], ["Ga", 0.0022, 0.4988, 0.9991], ["Ga", 0.1626, 0.831, 0.9975], ["Ga", 0.991, 0.9911, 0.9995], ["Ga", 0.1847, 0.3369, 0.9961], ["Ga", 0.3362, 0.6679, 0.9984], ["Ga", 0.3313, 0.1629, 0.0091], ["Ga", 0.5203, 0.5012, 0.0008], ["Ga", 0.6676, 0.8345, 0.0015], ["Ga", 0.5037, 0.0109, 0.9974], ["Ga", 0.6709, 0.3578, 0.0006], ["Ga", 0.8129, 0.6489, 0.0004], ["Ga", 0.8429, 0.1741, 0.9992], ["N", 0.1695, 0.668, 0.0117], ["N", 0.3313, 0.9952, 0.013], ["N", 0.1623, 0.1613, 0.0128], ["N", 0.3467, 0.5043, 0.0115], ["N", 0.5006, 0.8413, 0.0116], ["N", 0.4957, 0.3278, 0.0159], ["N", 0.6672, 0.6732, 0.0164], ["N", 0.8335, 0.0045, 0.0133], ["N", 0.6726, 0.1799, 0.0106], ["N", 0.8438, 0.5026, 0.0154], ["N", 0.9917, 0.8236, 0.0115], ["N", 0.0142, 0.337, 0.0118], ["Ga", 0.1666, 0.6664, 0.0519], ["Ga", 0.3331, 0.9962, 0.0535], ["Ga", 0.1632, 0.1666, 0.0534], ["Ga", 0.3352, 0.5008, 0.0518], ["Ga", 0.4997, 0.834, 0.052], ["Ga", 0.5014, 0.3347, 0.0551], ["Ga", 0.6672, 0.6678, 0.0546], ["Ga", 0.8331, 0.0006, 0.0529], ["Ga", 0.6678, 0.1688, 0.0516], ["Ga", 0.8356, 0.5009, 0.0539], ["Ga", 0.9983, 0.8309, 0.0519], ["Ga", 0.0023, 0.3344, 0.0519], ["N", 0.0, 0.5, 0.0661], ["N", 0.1667, 0.8333, 0.0661], ["N", 0.0, 0.0, 0.0661], ["N", 0.1667, 0.3333, 0.0661], ["N", 0.3333, 0.6667, 0.0661], ["N", 0.3333, 0.1667, 0.0661], ["N", 0.5, 0.5, 0.0661], ["N", 0.6667, 0.8333, 0.0661], ["N", 0.5, 0.0, 0.0661], ["N", 0.6667, 0.3333, 0.0661], ["N", 0.8333, 0.6667, 0.0661], ["N", 0.8333, 0.1667, 0.0661], ["Ga", 0.0, 0.5, 0.1061], ["Ga", 0.1667, 0.8333, 0.1061], ["Ga", 0.0, 0.0, 0.1061], ["Ga", 0.1667, 0.3333, 0.1061], ["Ga", 0.3333, 0.6667, 0.1061], ["Ga", 0.3333, 0.1667, 0.1061], ["Ga", 0.5, 0.5, 0.1061], ["Ga", 0.6667, 0.8333, 0.1061], ["Ga", 0.5, 0.0, 0.1061], ["Ga", 0.6667, 0.3333, 0.1061], ["Ga", 0.8333, 0.6667, 0.1061], ["Ga", 0.8333, 0.1667, 0.1061], ["N", 0.1667, 0.6667, 0.1192], ["N", 0.3333, 1.0, 0.1192], ["N", 0.1667, 0.1667, 0.1192], ["N", 0.3333, 0.5, 0.1192], ["N", 0.5, 0.8333, 0.1192], ["N", 0.5, 0.3333, 0.1192], ["N", 0.6667, 0.6667, 0.1192], ["N", 0.8333, 1.0, 0.1192], ["N", 0.6667, 0.1667, 0.1192], ["N", 0.8333, 0.5, 0.1192], ["N", 0.0, 0.8333, 0.1192], ["N", 1.0, 0.3333, 0.1192], ["Ga", 0.1667, 0.6667, 0.1592], ["Ga", 0.3333, 1.0, 0.1592], ["Ga", 0.1667, 0.1667, 0.1592], ["Ga", 0.3333, 0.5, 0.1592], ["Ga", 0.5, 0.8333, 0.1592], ["Ga", 0.5, 0.3333, 0.1592], ["Ga", 0.6667, 0.6667, 0.1592], ["Ga", 0.8333, 1.0, 0.1592], ["Ga", 0.6667, 0.1667, 0.1592], ["Ga", 0.8333, 0.5, 0.1592], ["Ga", 0.0, 0.8333, 0.1592], ["Ga", 1.0, 0.3333, 0.1592], ["N", 0.0, 0.5, 0.1723], ["N", 0.1667, 0.8333, 0.1723], ["N", 0.0, 0.0, 0.1723], ["N", 0.1667, 0.3333, 0.1723], ["N", 0.3333, 0.6667, 0.1723], ["N", 0.3333, 0.1667, 0.1723], ["N", 0.5, 0.5, 0.1723], ["N", 0.6667, 0.8333, 0.1723], ["N", 0.5, 0.0, 0.1723], ["N", 0.6667, 0.3333, 0.1723], ["N", 0.8333, 0.6667, 0.1723], ["N", 0.8333, 0.1667, 0.1723], ["Ga", 0.0, 0.5, 0.2123], ["Ga", 0.1667, 0.8333, 0.2123], ["Ga", 0.0, 0.0, 0.2123], ["Ga", 0.1667, 0.3333, 0.2123], ["Ga", 0.3333, 0.6667, 0.2123], ["Ga", 0.3333, 0.1667, 0.2123], ["Ga", 0.5, 0.5, 0.2123], ["Ga", 0.6667, 0.8333, 0.2123], ["Ga", 0.5, 0.0, 0.2123], ["Ga", 0.6667, 0.3333, 0.2123], ["Ga", 0.8333, 0.6667, 0.2123], ["Ga", 0.8333, 0.1667, 0.2123], ["N", 0.1667, 0.6667, 0.2253], ["N", 0.3333, 1.0, 0.2253], ["N", 0.1667, 0.1667, 0.2253], ["N", 0.3333, 0.5, 0.2253], ["N", 0.5, 0.8333, 0.2253], ["N", 0.5, 0.3333, 0.2253], ["N", 0.6667, 0.6667, 0.2253], ["N", 0.8333, 1.0, 0.2253], ["N", 0.6667, 0.1667, 0.2253], ["N", 0.8333, 0.5, 0.2253], ["N", 0.0, 0.8333, 0.2253], ["N", 1.0, 0.3333, 0.2253], ["H", 0.3333, 1.0, 0.2462], ["H", 0.1667, 0.1667, 0.2462], ["H", 0.3333, 0.5, 0.2462], ["H", 0.5, 0.8333, 0.2462], ["H", 0.6667, 0.6667, 0.2462], ["H", 0.6667, 0.1667, 0.2462], ["H", 0.8333, 0.5, 0.2462], ["H", 0.0, 0.8333, 0.2462], ["H", 1.0, 0.3333, 0.2462], ["Si", 0.2557, 0.5967, 0.6972], ["O", 0.0494, 0.1549, 0.9144], ["O", 0.9463, 0.7628, 0.702], ["La", 0.9644, 0.6876, 0.6414], ["O", 0.5766, 0.2935, 0.7223], ["O", 0.7917, 0.0945, 0.6107], ["O", 0.4293, 0.045, 0.6735], ["O", 0.1381, 0.6938, 0.9072], ["O", 0.3774, 0.6936, 0.6743], ["O", 0.9612, 0.5861, 0.7582], ["La", 0.8002, 0.1592, 0.7626], ["La", 0.3896, 0.8683, 0.6411], ["O", 0.5896, 0.0386, 0.7342], ["N", 0.6771, 0.6617, 0.7194], ["La", 0.1173, 0.7087, 0.859], ["O", 0.2841, 0.1399, 0.8916], ["La", 0.8834, 0.7523, 0.7533], ["La", 0.6284, 0.4634, 0.6406], ["O", 0.0312, 0.9857, 0.6128], ["O", 0.772, 0.9285, 0.7628], ["O", 0.2142, 0.0549, 0.7362], ["O", 0.4563, 0.4479, 0.6104], ["La", 0.8679, 0.5086, 0.8039], ["O", 0.6787, 0.8076, 0.9651], ["La", 0.0159, 0.215, 0.6979], ["La", 0.2456, 0.1043, 0.639], ["N", 0.8191, 0.4473, 0.6654], ["O", 0.8086, 0.45, 0.9119], ["O", 0.4061, 0.3336, 0.7624], ["La", 0.8013, 0.9791, 0.9329], ["N", 0.1886, 0.6871, 0.7138], ["O", 0.38, 0.8717, 0.8539], ["La", 0.4643, 0.1477, 0.7594], ["O", 0.5239, 0.5116, 0.9006], ["O", 0.2821, 0.0827, 0.8024], ["La", 0.2109, 0.9066, 0.7022], ["O", 0.8643, 0.2767, 0.7214], ["N", 0.059, 0.1089, 0.8224], ["La", 0.1848, 0.5692, 0.7602], ["O", 0.0521, 0.3028, 0.7665], ["La", 0.3996, 0.7405, 0.815], ["O", 0.3104, 0.4958, 0.8003], ["La", 0.3814, 0.1019, 0.8497], ["O", 0.9881, 0.9868, 0.9622], ["La", 0.7895, 0.877, 0.8108], ["La", 0.9382, 0.5111, 0.7076], ["La", 0.3198, 0.3637, 0.8817], ["O", 0.5703, 0.6898, 0.8279], ["O", 0.8625, 0.2831, 0.823], ["La", 0.1015, 0.3508, 0.8236], ["O", 0.9004, 0.8029, 0.9038], ["O", 0.7979, 0.6581, 0.6101], ["La", 0.9577, 0.6656, 0.9343], ["O", 0.1094, 0.3923, 0.871], ["O", 0.6672, 0.0134, 0.8141], ["La", 0.8593, 0.9753, 0.644], ["O", 0.6793, 0.3223, 0.6118], ["O", 0.8144, 0.9195, 0.6958], ["N", 0.3329, 0.9627, 0.6038], ["O", 0.4168, 0.3719, 0.6675], ["La", 0.065, 0.3627, 0.9349], ["La", 0.7012, 0.2541, 0.9407], ["La", 0.7269, 0.6438, 0.8735], ["O", 0.131, 0.3227, 0.6136], ["Si", 0.691, 0.172, 0.8191], ["O", 0.4053, 0.7625, 0.769], ["O", 0.7654, 0.7168, 0.6623], ["Si", 0.7946, 0.7619, 0.6947], ["O", 0.1674, 0.8486, 0.9599], ["La", 0.5054, 0.4731, 0.8041], ["O", 0.6284, 0.1714, 0.8497], ["La", 0.5659, 0.8113, 0.7332], ["O", 0.8526, 0.1787, 0.9613], ["La", 0.5105, 0.6195, 0.9405], ["N", 0.1297, 0.9187, 0.8452], ["O", 0.0815, 0.0979, 0.6658], ["La", 0.8486, 0.3498, 0.8744], ["N", 0.5433, 0.8085, 0.9132], ["La", 0.1704, 0.1771, 0.7694], ["O", 0.0179, 0.898, 0.7904], ["O", 0.8378, 0.1545, 0.6674], ["La", 0.8887, 0.3275, 0.6331], ["La", 0.6493, 0.1803, 0.6932], ["O", 0.42, 0.3415, 0.8445], ["O", 0.971, 0.4809, 0.9617], ["La", 0.4796, 0.4335, 0.7149], ["La", 0.0193, 0.0136, 0.8738], ["O", 0.1754, 0.8705, 0.6541], ["O", 0.4972, 0.0432, 0.9603], ["N", 0.7463, 0.1493, 0.9052], ["N", 0.1272, 0.4454, 0.682], ["Si", 0.1195, 0.9937, 0.8158], ["O", 0.0146, 0.5508, 0.6114], ["N", 0.6473, 0.2385, 0.7922], ["O", 0.3336, 0.6623, 0.9605], ["N", 0.2245, 0.3299, 0.9583], ["La", 0.3538, 0.8359, 0.9321], ["La", 0.1928, 0.1112, 0.9412], ["O", 0.3658, 0.682, 0.6124], ["O", 0.3396, 0.5594, 0.7221], ["O", 0.1268, 0.5956, 0.814], ["O", 0.7439, 0.633, 0.7901], ["La", 0.3031, 0.4834, 0.6414], ["La", 0.6117, 0.9449, 0.8731], ["N", 0.8625, 0.5607, 0.8506], ["O", 0.7891, 0.8914, 0.8602], ["N", 0.6661, 0.5015, 0.9743]]}, "definitions": "The barrier for holes is the channel's valence edge less the insulator's, and that for electrons is the insulator's conduction edge less the channel's. By our own rule, the glass's valence edge passes over one filled level for every 20 anions, which in oxides usually puts it 0.2 to 0.7 eV under the highest, and with nitrogen can put it further. Its conduction edge passes over up to as many empty levels that are spread over fewer than ten atoms.", "run_times": ["r²SCAN and HSE06 on the channel's crystal (4 atoms): 11 s on 16 vCPUs (Intel Xeon).", "melt, quench and vibrations of the glass with PET-MAD, 6 runs (94 atoms): 1,555 to 1,747 s each on 4 vCPUs (AMD EPYC).", "r²SCAN relaxation of the glass in the DFT code, 6 runs (94 atoms): 402 to 794 s each on 16 vCPUs (Intel Xeon).", "levels of the glass in the DFT code, once with HSE06 and twice with dielectric-dependent PBE0, 6 runs (94 atoms): 447 to 612 s each on 16 vCPUs (Intel Xeon).", "melt and quench of the insulator on the channel with PET-MAD, 10 runs (275 atoms): 1,205 to 2,449 s each on 16 vCPUs (AMD EPYC).", "r²SCAN relaxation of the stack in the DFT code, 10 runs (365 atoms): 648 to 1,659 s each on 16 vCPUs (Intel Xeon)."]}